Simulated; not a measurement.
{"formula": "HfAl", "space_group": "Cmcm", "property": "vacancy", "of": {"defect": "Al vacancy", "charge": 0}, "method": {"name": "r²SCAN supercell, relaxed in a fixed cell", "program": "dft", "known_error": "In 25 pure metals the vacancy's energy was 0.3 eV from the measured one on average and up to 1.1 eV off; no alloy or metallic compound was checked, and of magnetic compounds only two oxides, whose O vacancies were 0.3 and 0.9 eV too high."}, "notes": ["It is in a supercell of 48 atoms that repeats every 9.7 Å.", "Its cell was run without spin, so no moment was looked for.", "In the compound the chemical potential of Al is at most its element's, and wherever it is lower, the vacancy costs less by as much.", "The values leave out spin–orbit coupling."], "caution": "The crystal's structure or ground state is in some doubt; see the notes after the results.", "structure": {"cell": {"a": 3.25, "b": 10.818, "c": 4.272}, "sites": [["Hf", "4c", 0, 0.1627, 0.25], ["Al", "4c", 0, 0.4298, 0.25]], "relaxed_in": "r²SCAN", "starting_structure": "a calculated one from the Materials Project"}, "values": {"formation_energy_with_its_atom_put_in_its_element_eV": 2.91, "the_same_with_no_atom_moved_eV": 3.01, "element_as": "fcc Al (space group Fm-3m)", "change_of_net_moment_muB": null}, "ground_state": {"method": "r²SCAN", "program": "dft", "energy_above_hull_meV_per_atom": 20, "magnetic_order": "none"}, "notes_on_the_results": {"notes": ["Relaxing moves the nearest atoms: 2 Al by 0.06 Å inwards; 7 Hf by 0.02 Å inwards on average.", "A learned potential (PET-OMat) gave DFT its first guess, and found no other low minimum by pushing the atoms around this vacancy.", "The remaining notes are on the crystal's structure and ground state.", "Learned potentials relaxed some other structures of this formula and put them higher, and DFT didn't calculate them, so one may still be lower."]}, "run_times": {"this_property": ["The learned potential PET-OMat, relaxations of a supercell with a vacancy (47 atoms, 1 defect position): 41 s on 16 vCPUs (AMD EPYC).", "r²SCAN relaxation in a fixed cell, 2 runs (3×3×3 k-mesh): 23 s (48 atoms, 4 steps) and 41 s (47 atoms, 5 steps) on 16 vCPUs (AMD EPYC).", "r²SCAN single point, 2 runs (4 atoms): 4 s (324 k-points) and 19 s (2,160 k-points) on 4 vCPUs.", "r²SCAN single point, 2 runs (47 atoms): 16 s (3×3×3 k-mesh) and 75 s (180 k-points) on 16 vCPUs (AMD EPYC).", "Together these used 54 vCPU-minutes.", "Its runs, timed or not, include those on the perfect crystal, but not any shared ones behind its element's energy."]}}